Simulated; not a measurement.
{"formula": "CrTiO4", "space_group": "C2/m", "property": "band gap and magnetic moments under pressure", "method": {"name": "r²SCAN+U (U = 1 eV on Cr and 1.4 eV on Ti), from cells of slightly less and more volume with the shape and atoms relaxed, at 0 K", "program": "dft", "known_error": "In our tests of r²SCAN on nine mostly stiff crystals without moments, the gap's dE/d ln V was on average 1.0 eV from the measured one and its dE/dP 7 meV per GPa, though a soft crystal's error per GPa can be many times that, and those tests say nothing of a magnet's slopes."}, "notes": ["The remaining notes are on the crystal's structure and ground state.", "r²SCAN+U can choose the wrong magnetic order, or give one to a crystal that really has none."], "caution": "Some of these results are doubtful; see the notes after them.", "structure": {"cell": {"a": 12.256, "b": 3.677, "c": 6.397, "beta": 107.14}, "sites": [["Cr", "4i", 0.1987, 0, 0.2948], ["Ti", "4i", 0.0983, 0, 0.7097], ["O", "4i", 0.0584, 0, 0.3723], ["O", "4i", 0.1348, 0, 0.0194], ["O", "4i", 0.2626, 0, 0.6417], ["O", "4i", 0.3566, 0, 0.2764]], "relaxed_in": "r²SCAN+U (U = 1 eV on Cr and 1.4 eV on Ti)", "starting_structure": "a calculated one from the Alexandria database"}, "values": {"gap_slope_with_pressure_meV_per_GPa": -2.1, "gap_slope_with_log_volume_eV": 0.4, "least_direct_gap_slope_with_log_volume_eV": -0.7, "log_moment_slope_with_log_volume": 0.98, "hydrostatic_bulk_modulus_GPa": 193}, "ground_state": {"method": "r²SCAN+U", "program": "dft", "energy_above_hull_meV_per_atom": 85, "band_gap_eV": 0.54, "magnetic_order": "ferromagnetic"}, "notes_on_the_results": {"notes": ["With 2% less and more volume (steps of 0.02 in ln V), and the shape and atoms relaxed, in the same magnetic order, the pressure changes by +4.01 and −3.69 GPa, which is a bulk modulus of 193 GPa. Each 1% of volume changes a by 0.36%, b by 0.36% and c by 0.27%, and the angles too.", "The r²SCAN+U gap changes by −10 meV when squeezed and by +6 meV when stretched, so dE/d ln V is 0.40 eV and dE/dP is −2.1 meV per GPa.", "The least direct gap changes by +13 meV when squeezed and by −15 meV when stretched, so its dE/d ln V is −0.70 eV and its dE/dP is 3.6 meV per GPa.", "The integral of the spin density's size, which is 0.44 μB per atom, changes by −1.86% when squeezed and by +2.06% when stretched, so d ln m/d ln V is 0.98. The net moment doesn't change.", "A slope of under 1 eV in the volume is within the method's error, so even its sign is unsure.", "The remaining notes are on the crystal's structure and ground state.", "Another structure of this formula, one from Alexandria in space group P2_1/c, lies 35 meV per atom below the crystal.", "In our tests on oxides of tetravalent or pentavalent Cr, so narrow a gap in r²SCAN with a U was typically a quarter of HSE06's. So it may be several times too narrow, though the only one that we could set against measurement was too wide."]}, "run_times": {"this_property": ["r²SCAN+U relaxation in a fixed cell, 9 runs (12 atoms, 288 k-points, spin-polarised): from 18 s (4 steps) to 71 s (6 steps) on 16 vCPUs, summing to 6.0 min.", "r²SCAN+U single point with band energies, 3 runs (12 atoms, 288 k-points, bands at 47 k-points, spin-polarised): 12 to 26 s each on 16 vCPUs (Intel Xeon), summing to 52 s.", "Together these used 1.8 vCPU-hours."]}}